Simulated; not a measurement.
{"formula": "LiGdAuAl", "space_group": "F-43m", "property": "refractive index and optical absorption", "method": {"name": "r²SCAN by independent particles, moved to HSE06's gap, without excitons, local fields, phonons or spin–orbit coupling", "program": "dft", "known_error": "We have no test on magnets, and in our tests on 54 other crystals with direct gaps over 1.2 eV, it missed the refractive index measured below the gap by 3% on average."}, "notes": ["The remaining notes are on the crystal's structure and ground state.", "In an intermetallic compound, boride, carbide or silicide of a transition metal, the gap in r²SCAN can be too wide as well as too narrow.", "r²SCAN can choose the wrong magnetic order, or give one to a crystal that really has none."], "caution": "Some of these results are doubtful; see the notes after them.", "values": {"refractive_index_at_long_wavelengths": 4.75, "electronic_permittivity": 22.5, "refractive_index_at_589_nm": 4.11, "abbe_number": null, "onset_of_direct_absorption_at_1_per_μm_eV": 0.93, "onset_above_band_gap_eV": 0.5, "onset_of_direct_absorption_at_10_per_μm_eV": 1.24, "direct_absorption_at_589_nm_per_μm": 70, "efficiency_of_an_ideal_solar_cell_0.5_μm_thick_by_direct_absorption_percent": 8.6}, "structure": {"cell": {"a": 6.712}, "sites": [["Li", "4a", 0, 0, 0], ["Gd", "4c", 0.25, 0.25, 0.25], ["Au", "4b", 0.5, 0.5, 0.5], ["Al", "4d", 0.75, 0.75, 0.75]], "relaxed_in": "r²SCAN", "starting_structure": "a calculated one from the Alexandria database"}, "ground_state": {"method": "r²SCAN", "program": "dft", "energy_above_hull_meV_per_atom": 11, "magnetic_order": "antiferromagnetic"}, "notes_on_the_results": {"notes": ["Every transition is moved up by 0.09 eV, which makes the least direct gap 0.74 eV, as in HSE06. The band gap in HSE06 is 0.43 eV, and without phonons nothing is absorbed between the two.", "The transition across r²SCAN's least direct gap is weak: its Kane energy 2|p|²/m is 0.06 eV, as a mean over polarisations. The first transition at that point whose mean Kane energy is 1 eV or more lies 0.58 eV higher.", "Some polarisation reaches 1 per μm at 0.80 eV, and at 0.98 eV all of them do, a spread of 0.18 eV.", "Up to 8 eV, the mean ε₂, smoothed by 0.1 eV, has peaks of 34 at 1.5 eV and 18 at 3.6 eV.", "Light of 589 nm lies above the direct gap, so the index there is the real part of a complex one, which we haven't tested and which can change fast with the wavelength. The mean index doesn't rise from 656 nm to 486, where it is 4.62 and 2.46, so it has no Abbe number.", "Sunlight (AM1.5G) offers 66.8 mA/cm² above the band gap of 0.43 eV, of which a film 500 nm thick on a mirror, with no reflection at its front, absorbs 53.0 by direct transitions. With only the radiative loss of a perfect absorber with that gap, a film's efficiency would be 8.6%.", "In a magnet one shift for all transitions is crude, and those within an ion's own shell, which colour many such crystals, are missing. Its magnetic order, with its orbitals, has less symmetry than the given structure, and so adds to any difference between polarisations. Domains, or warmth, would average that part out. If p, d or f levels of Au form a band edge, spin–orbit coupling mixes them, which can brighten a weak or forbidden transition, though not one that parity forbids, and can shrink the spread between polarisations. r²SCAN misplaces the f levels of Gd, so the transitions from or to them are unreliable.", "The order of its spins splits polarisations that the given structure makes alike, so the spread of the onsets is unsure, and the birefringence may owe something to that order.", "The onsets share the error of HSE06's gap. In our tests on 27 semiconductors to which it gave under 1 eV, HSE06 missed the measured gap by 0.2 eV on average."]}, "run_times": {"this_property": ["HSE06 single point with band energies, 2 runs (16 atoms, 3×3×3 k-mesh, bands at 8 k-points, spin-polarised): 88 to 93 s each on 16 vCPUs (Intel Xeon).", "PBEsol+U single point, 2 runs (16 atoms, 16 k-points, spin-polarised): 14 to 15 s each on 4 vCPUs (Intel Xeon).", "PBEsol+U search for the lowest filling of the orbitals (16 atoms, 16 k-points, spin-polarised, light settings): 59 s on 4 vCPUs (Intel Xeon).", "r²SCAN single point with independent-particle optics (16 atoms, 128 k-points, 194 bands, k·p interpolation between the k-points, spin-polarised): 3.6 min on 4 vCPUs (Intel Xeon).", "r²SCAN single point with independent-particle optics (16 atoms, 128 k-points, 1 k-point for the optics, 71 empty bands, spin-polarised): 1.7 min on 4 vCPUs (Intel Xeon).", "Together these used 76 vCPU-minutes."]}}